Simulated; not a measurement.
{"formula": "Mn6NiRh5", "space_group": "Immm", "property": "plasma frequency and Fermi velocity", "method": {"name": "r²SCAN", "program": "The DFT code and BoltzTraP2 26.3.1", "known_error": "In our tests on 28 metals, its plasma frequencies missed the measured ones by 13% in the median and were mostly too high, most of all in the magnets Fe and FeSn, at 1.7 and 2.6 times the measured."}, "notes": ["BoltzTraP2 interpolated the bands from 12926 irreducible k-points. The sums over the Fermi surface are at 300 K, without spin–orbit coupling. The plasma frequency is Drude's, unscreened. All electrons are taken to have one mean free path λ, which isn't calculated. Correlations that make electrons heavier are left out.", "These are the figures of the magnetic order that is given, and can change much with that order.", "The remaining notes are on the crystal's structure and ground state.", "r²SCAN can give a metal moments that are too large, or that the real one lacks, and can choose the wrong order.", "r²SCAN's large moments on Mn made several metals' volumes over 5% too large in our tests."], "caution": "The crystal's structure or ground state is in some doubt; see the notes after the results.", "structure": {"cell": {"a": 4.258, "b": 6.023, "c": 12.758}, "sites": [["Mn", "4g", 0, 0.2461, 0], ["Mn", "8l", 0, 0.2524, 0.3352], ["Ni", "2b", 0, 0.5, 0.5], ["Rh", "2c", 0.5, 0.5, 0], ["Rh", "4i", 0, 0, 0.1655], ["Rh", "4j", 0.5, 0, 0.3337]], "relaxed_in": "r²SCAN", "starting_structure": "a calculated one from the Alexandria database"}, "values": {"plasma_frequency_eV": 4.14, "rms_fermi_velocity_1e5_m_per_s": 3.92, "resistivity_times_mean_free_path_1e-16_ohm_m2": 13.0, "lowest_plasma_frequency_eV": 3.98, "highest_plasma_frequency_eV": 4.31, "resistivity_times_mean_free_path_along_best_axis_1e-16_ohm_m2": 12.2, "resistivity_times_mean_free_path_along_worst_axis_1e-16_ohm_m2": 13.5, "spin_polarisation_of_current_percent": 22}, "ground_state": {"method": "r²SCAN", "program": "dft", "energy_above_hull_meV_per_atom": 0, "magnetic_order": "ferromagnetic", "kind_of_order_is_decided_in_this_method": false}, "notes_on_the_results": {"notes": ["The plasma frequency is 4.31 eV along b, 4.11 along a and 3.98 along c, with a root mean square of 4.14.", "The resistivity times λ is 12.2 × 10⁻¹⁶ Ω m² along b, 13.3 along a and 13.5 along c, with a harmonic mean of 13.0.", "The mean plasma frequency is 3.23 eV for the majority spin and 2.58 eV for the minority spin, which add in squares. In these sums the two spins have 0.48 and 0.10 states per eV and atom, with root-mean-square velocities of 3.38 and 5.83 × 10⁵ m/s. With one relaxation time, the current's spin polarisation is 22%, in favour of the majority spin.", "The remaining notes are on the crystal's structure and ground state.", "The magnetic order is undecided, since the lowest states are too close to rank with confidence."]}, "run_times": {"this_property": ["r²SCAN single point with band energies, 69 runs (12 atoms, 540 k-points, spin-polarised): from 18 s (bands at 291 k-points) to 2.3 min (bands at 320 k-points) on 16 vCPUs, summing to 49 min.", "BoltzTraP2, band interpolation and Boltzmann transport, 4 runs (12 atoms, 16 bands): from 13 s (210 irreducible k-points) to 21 s (1,455 irreducible k-points) on 4 vCPUs (Intel Xeon), summing to 63 s.", "BoltzTraP2, band interpolation and Boltzmann transport, 2 runs (12 atoms, 16 bands): 2.1 min (4,232 irreducible k-points) and 11 min (12,926 irreducible k-points) on 32 vCPUs.", "Together these used 20 vCPU-hours."]}}